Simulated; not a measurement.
{"material": "YGa₂ on Si(110)", "family": "metallic compounds on silicon and germanium", "design": {"semiconductor": "Si", "face": "(110)", "contact": "YGa2"}, "name": "YGa₂ on Si(110)", "semiconductor": "Si", "semiconductor_face": "(110)", "contact": "YGa2", "contact_structure": "relaxed from COD 1523117", "contact_space_group": "P6/mmm", "spin": "none, so any magnetic order is left out", "terminating_element": null, "segregated_element": null, "method": "Periodic cells of alternating semiconductor and contact, each with two interfaces and its own orientation of the contact, which takes the strain. The learned potential PET-MAD chose each cell's endings and arrangement. Our DFT code then relaxed all but the semiconductor's middle in r²SCAN (PAW, 480 eV). A barrier joins r²SCAN's Fermi level to the bulk's HSE06 band edges through the electrostatic potential in that middle, with spin–orbit coupling in the valence edge. It and the interface energy are means of the cell's two interfaces. The interface energy is against the bulk semiconductor and the strained contact, whose strain energy is the learned potential's, at the chemical potentials given, which are in the middle of any range that is left free, and against the pure element for any added atoms. That with no reservoir has each cell at the potentials that favour it least, of those that the two crystals allow. A relaxation has settled once its forces are under 0.12 eV/Å and the next step promises under 0.03 eV, or once they are under 0.35 eV/Å and two steps have gained under 0.03 eV.", "check_against_measurements": {"summary": "This method failed its comparison with measurements on such contacts. Against published barriers of 12 compound contacts on Si and Ge, half of them sputtered nitrides and most with one reading, it was 0.30 eV off (root mean square). The difference between two contacts was 0.36 eV off, which is worse than the 0.26 eV of predicting none, and had the right sign in only 7 of 18 pairs that differ by 0.2 eV or more. Three of the nitrides, including the worst miss, had an amorphous layer at the interface, which the calculation lacks, but it fails without them too. SiGe and interface energies are unchecked. So these values are this method's, and aren't known to be a real contact's.", "properties": {}}, "notes": ["every interface is clean and at 0 K; the search lets the outer 3 to 4 Å of each crystal mix, which for a reactive metal can take up most or all of the contact, as that may be only 11 Å thick", "the search is short and can miss the lowest arrangement, and the barriers have no image lowering or band bending", "the k-mesh is shifted to leave out the zone's centre, so states at a band's very edge aren't sampled; a negative barrier means that the Fermi level lies in the band, and its size is rough", "VASP supplied the band edges' small steps from the k-mesh to the true extrema, and the spin–orbit shift"], "caution": "Some of these results are doubtful; see the notes after them.", "electron_barrier_eV": 0.41, "hole_barrier_eV": 0.71, "hse06_band_gap_eV": 1.12, "interface_energy_J_per_m2": 0.76, "interface_energy_with_no_reservoir_J_per_m2": 1.34, "values_are": "means over the cells", "cells_without_a_result": 0, "barrier_standard_error_eV": 0.08, "barrier_standard_error_is": "from the 0.14 eV by which such a contact's cells usually scatter", "chemical_potentials_against_the_elements_eV": {"Si": 0.0, "Y": -1.18, "Ga": -0.59}, "cells": [{"contact_face": "(10-10)", "contact_strains_percent": [3.8, -2.7], "area_angstrom2": 104.6, "formula": "Ga47Si121Y31", "electron_barrier_eV": 0.34, "hole_barrier_eV": 0.78, "interface_energy_J_per_m2": 0.71, "rough_electron_barriers_at_the_semiconductors_upper_and_lower_faces_from_the_field_in_its_middle_eV": [0.54, 0.14], "k_mesh": [4, 2, 1], "largest_force_eV_per_angstrom": 0.058, "relaxation_settled": true, "thickest_mixed_layer_angstrom": 1.1, "contact_atoms": 78, "contact_atoms_over_3.6_angstrom_from_the_semiconductors": 52, "structure_from_the_learned_potential": {"lattice_angstrom": [[-7.693, 5.44, 0.0], [-3.846, -10.879, 0.0], [1.035, -2.227, 38.984]], "species": ["Ga", "Ga", "Ga", "Ga", "Ga", "Ga", "Ga", "Ga", "Ga", "Ga", "Ga", "Ga", "Y", "Y", "Y", "Y", "Y", "Y", "Si", "Si", "Si", "Si", "Si", "Y", "Si", "Si", "Si", "Si", "Si", "Si", "Si", "Si", "Si", "Si", "Si", "Si", "Si", "Si", "Si", "Si", "Si", "Si", "Si", "Si", "Si", "Si", "Si", "Si", "Si", "Si", "Si", "Si", "Si", "Si", "Si", "Si", "Si", "Si", "Si", "Si", "Si", "Si", "Si", "Si", "Si", "Si", "Si", "Si", "Si", "Si", "Si", "Si", "Si", "Si", "Si", "Si", "Si", "Si", "Si", "Si", "Si", "Si", "Si", "Si", "Si", "Si", "Si", "Si", "Si", "Si", "Si", "Si", "Si", "Si", "Si", "Si", "Si", "Si", "Si", "Si", "Si", "Si", "Si", "Si", "Si", "Si", "Si", "Si", "Si", "Si", "Si", "Si", "Si", "Si", "Si", "Si", "Si", "Si", "Si", "Si", "Si", "Si", "Si", "Si", "Si", "Si", "Si", "Si", "Si", "Si", "Si", "Si", "Si", "Si", "Si", "Si", "Si", "Si", "Si", "Y", "Y", "Y", "Y", "Y", "Y", "Ga", "Si", "Ga", "Ga", "Ga", "Ga", "Ga", "Ga", "Ga", "Ga", "Ga", "Ga", "Y", "Y", "Y", "Y", "Y", "Y", "Ga", "Ga", "Ga", "Ga", "Ga", "Ga", "Ga", "Ga", "Ga", "Ga", "Ga", "Ga", "Y", "Y", "Y", "Y", "Y", "Y", "Ga", "Ga", "Ga", "Ga", "Ga", "Ga", "Ga", "Ga", "Ga", "Ga", "Ga", "Ga", "Y", "Y", "Y", "Y", "Y", "Y"], "cartesian_positions_angstrom": [[-4.244, -2.673, -14.738], [-9.817, -0.906, -14.725], [-5.993, 0.853, -14.698], [-8.052, -4.507, -14.692], [-0.293, -0.765, -14.607], [-5.894, -8.233, -14.598], [-6.944, 2.778, -13.563], [-3.152, -4.487, -13.578], [-7.076, -6.451, -13.523], [-9.086, -2.737, -13.316], [-5.214, -0.974, -13.284], [-5.113, -9.988, -13.057], [-6.184, -3.742, -12.567], [-8.072, 0.219, -12.54], [-2.227, -1.85, -12.377], [-9.748, -5.559, -12.33], [-4.141, -7.059, -12.285], [-4.198, 1.623, -12.263], [-3.702, -4.081, -11.268], [-7.168, 2.875, -11.192], [-6.97, -6.81, -11.161], [-8.246, -2.166, -11.06], [-3.818, -9.474, -10.701], [-5.39, -1.388, -10.351], [-2.865, -0.149, -9.989], [-0.501, -0.756, -9.984], [-5.944, -8.744, -9.93], [-5.992, 1.411, -9.789], [-9.385, -3.674, -9.72], [-7.885, -0.08, -9.553], [-7.705, -5.349, -9.511], [-2.096, -4.183, -9.543], [-3.925, -5.738, -9.519], [-5.693, -4.17, -9.46], [-3.711, -1.216, -7.811], [-5.793, 2.676, -7.756], [-7.714, 4.009, -7.754], [-5.819, -8.072, -7.674], [-7.766, -6.772, -7.647], [-1.947, -2.757, -7.68], [-7.67, -1.376, -7.618], [-5.664, -2.639, -7.667], [-9.576, -2.748, -7.585], [-3.815, -6.884, -7.526], [-5.744, -4.059, -5.772], [-5.758, 1.373, -5.791], [-1.919, -4.089, -5.753], [-5.781, -9.517, -5.802], [-9.626, -4.132, -5.727], [-3.842, 0.013, -5.795], [-7.691, -5.423, -5.744], [-0.026, -0.021, -5.826], [-3.834, -5.419, -5.723], [-7.673, 0.028, -5.739], [-3.846, -1.36, -3.846], [-7.693, -6.8, -3.846], [-7.693, 4.08, -3.846], [-3.846, -6.8, -3.846], [-7.693, -1.36, -3.846], [-5.77, -8.159, -3.846], [-5.77, -2.72, -3.846], [-9.616, -2.72, -3.846], [-1.923, -2.72, -3.846], [-5.77, 2.72, -3.846], [-5.77, -9.519, -1.923], [-5.77, -4.08, -1.923], [-9.616, -4.08, -1.923], [-1.923, -4.08, -1.923], [-5.77, 1.36, -1.923], [-3.846, -5.44, -1.923], [-3.846, 0.0, -1.923], [-7.693, 0.0, -1.923], [0.0, 0.0, -1.923], [-7.693, -5.44, -1.923], [-3.846, -6.8, 0.0], [-3.846, -1.36, 0.0], [-7.693, -1.36, 0.0], [-7.693, 4.08, 0.0], [-7.693, -6.8, 0.0], [-1.923, -2.72, 0.0], [-5.77, -8.159, 0.0], [-5.77, 2.72, 0.0], [-9.616, -2.72, 0.0], [-5.77, -2.72, 0.0], [-1.923, -4.08, 1.923], [-5.77, -9.519, 1.923], [-5.77, 1.36, 1.923], [-9.616, -4.08, 1.923], [-5.77, -4.08, 1.923], [0.0, 0.0, 1.923], [-3.846, -5.44, 1.923], [-7.693, -5.44, 1.923], [-7.693, 0.0, 1.923], [-3.846, 0.0, 1.923], [-7.693, 4.08, 3.846], [-3.846, -6.8, 3.846], [-7.693, -6.8, 3.846], [-7.693, -1.36, 3.846], [-3.846, -1.36, 3.846], [-9.616, -2.72, 3.846], [-1.923, -2.72, 3.846], [-5.77, -2.72, 3.846], [-5.77, 2.72, 3.846], [-5.77, -8.159, 3.846], [-9.595, -4.082, 5.774], [-1.904, -4.098, 5.756], [-5.789, -4.123, 5.739], [-5.773, 1.394, 5.802], [-5.803, -9.513, 5.768], [-7.669, -0.022, 5.813], [-0.003, 0.04, 5.752], [-3.873, 0.009, 5.733], [-7.7, -5.472, 5.803], [-3.849, -5.452, 5.772], [-3.887, -1.422, 7.59], [-3.896, -6.886, 7.647], [-1.884, -2.675, 7.632], [-7.641, 4.116, 7.655], [-5.869, -8.165, 7.705], [-9.62, -2.725, 7.708], [-5.746, 2.758, 7.752], [-5.779, -2.823, 7.681], [-7.674, -1.375, 7.786], [-7.708, -6.68, 7.844], [-1.834, -4.209, 9.4], [-4.09, -0.001, 9.42], [-2.022, 1.196, 9.534], [-11.512, -5.392, 9.578], [-3.689, -5.605, 9.578], [-5.805, 1.554, 9.779], [-9.594, -3.874, 9.78], [-5.636, -4.071, 9.732], [-7.57, -0.107, 9.815], [-7.716, -5.456, 10.018], [-4.753, -1.981, 10.703], [-2.566, -2.688, 11.02], [-10.207, -1.711, 11.033], [-6.141, -8.238, 11.299], [-8.21, 3.979, 11.308], [-5.076, 3.317, 12.189], [-7.059, -2.195, 12.327], [-5.178, -5.804, 12.317], [-3.136, -0.164, 12.388], [-8.522, 1.134, 12.385], [-11.051, -4.099, 12.46], [-4.008, -3.103, 13.141], [-7.993, -4.916, 13.27], [-5.865, 0.505, 13.319], [-9.931, -1.392, 13.392], [-5.991, -8.513, 13.622], [-7.854, 4.14, 13.633], [-3.096, -4.904, 14.585], [-4.936, -1.326, 14.638], [-8.944, -3.21, 14.668], [-7.11, -6.674, 14.683], [-6.854, 2.245, 14.718], [-1.298, 0.464, 14.822], [-4.104, 1.414, 15.928], [-2.145, -2.265, 15.902], [-7.88, -0.452, 15.821], [-6.03, -4.008, 15.787], [-4.092, -7.643, 15.901], [-9.854, -5.844, 15.911], [-1.19, 0.506, 17.18], [-6.989, 2.296, 17.109], [-5.024, -1.334, 17.058], [-3.146, -4.955, 17.018], [-8.886, -3.121, 17.073], [-6.955, -6.725, 17.082], [-6.04, -8.554, 18.327], [-7.925, 4.111, 18.332], [-5.975, 0.492, 18.299], [-4.05, -3.134, 18.274], [-9.845, -1.298, 18.267], [-7.932, -4.93, 18.294], [-5.045, 3.221, 19.503], [-3.118, -0.414, 19.528], [-8.884, 1.4, 19.497], [-6.964, -2.216, 19.469], [-5.042, -5.846, 19.476], [-10.815, -4.033, 19.501], [-5.974, -8.569, 20.729], [-7.917, 4.124, 20.715], [-6.011, 0.511, 20.704], [-4.1, -3.133, 20.662], [-9.854, -1.308, 20.666], [-7.915, -4.929, 20.681], [-7.001, -6.762, 21.896], [-1.211, 0.463, 21.961], [-6.939, 2.343, 21.952], [-5.056, -1.326, 21.89], [-3.119, -4.93, 21.864], [-8.927, -3.136, 21.875], [-9.844, -5.828, 23.123], [-4.062, 1.379, 23.086], [-2.16, -2.242, 23.118], [-7.937, -0.353, 23.087], [-6.004, -4.043, 23.084], [-4.077, -7.676, 23.099]]}, "structure_relaxed_in_r2scan": {"lattice_angstrom": [[-7.693, 5.44, 0.0], [-3.846, -10.879, 0.0], [1.019, -2.238, 39.018]], "species": ["Ga", "Ga", "Ga", "Ga", "Ga", "Ga", "Ga", "Ga", "Ga", "Ga", "Ga", "Ga", "Y", "Y", "Y", "Y", "Y", "Y", "Si", "Si", "Si", "Si", "Si", "Y", "Si", "Si", "Si", "Si", "Si", "Si", "Si", "Si", "Si", "Si", "Si", "Si", "Si", "Si", "Si", "Si", "Si", "Si", "Si", "Si", "Si", "Si", "Si", "Si", "Si", "Si", "Si", "Si", "Si", "Si", "Si", "Si", "Si", "Si", "Si", "Si", "Si", "Si", "Si", "Si", "Si", "Si", "Si", "Si", "Si", "Si", "Si", "Si", "Si", "Si", "Si", "Si", "Si", "Si", "Si", "Si", "Si", "Si", "Si", "Si", "Si", "Si", "Si", "Si", "Si", "Si", "Si", "Si", "Si", "Si", "Si", "Si", "Si", "Si", "Si", "Si", "Si", "Si", "Si", "Si", "Si", "Si", "Si", "Si", "Si", "Si", "Si", "Si", "Si", "Si", "Si", "Si", "Si", "Si", "Si", "Si", "Si", "Si", "Si", "Si", "Si", "Si", "Si", "Si", "Si", "Si", "Si", "Si", "Si", "Si", "Si", "Si", "Si", "Si", "Si", "Y", "Y", "Y", "Y", "Y", "Y", "Ga", "Si", "Ga", "Ga", "Ga", "Ga", "Ga", "Ga", "Ga", "Ga", "Ga", "Ga", "Y", "Y", "Y", "Y", "Y", "Y", "Ga", "Ga", "Ga", "Ga", "Ga", "Ga", "Ga", "Ga", "Ga", "Ga", "Ga", "Ga", "Y", "Y", "Y", "Y", "Y", "Y", "Ga", "Ga", "Ga", "Ga", "Ga", "Ga", "Ga", "Ga", "Ga", "Ga", "Ga", "Ga", "Y", "Y", "Y", "Y", "Y", "Y"], "cartesian_positions_angstrom": [[-4.218, -2.633, -14.736], [-9.88, -0.924, -14.722], [-6.035, 0.856, -14.703], [-8.043, -4.524, -14.714], [-0.31, -0.778, -14.637], [-5.908, -8.23, -14.632], [-6.969, 2.775, -13.563], [-3.168, -4.484, -13.596], [-7.102, -6.464, -13.529], [-9.005, -2.714, -13.358], [-5.212, -0.946, -13.276], [-5.177, -10.016, -13.105], [-6.155, -3.745, -12.554], [-8.088, 0.227, -12.514], [-2.235, -1.861, -12.341], [-9.766, -5.519, -12.338], [-4.115, -7.076, -12.281], [-4.188, 1.637, -12.224], [-3.651, -4.096, -11.3], [-7.097, 2.897, -11.176], [-6.914, -6.773, -11.161], [-8.265, -2.208, -11.067], [-3.834, -9.475, -10.697], [-5.393, -1.409, -10.346], [-2.873, -0.149, -9.976], [-0.5, -0.757, -9.983], [-5.956, -8.741, -9.939], [-5.999, 1.392, -9.769], [-9.398, -3.692, -9.704], [-7.916, -0.118, -9.577], [-7.728, -5.384, -9.48], [-2.08, -4.162, -9.56], [-3.957, -5.737, -9.556], [-5.742, -4.185, -9.502], [-3.698, -1.21, -7.815], [-5.797, 2.656, -7.748], [-7.701, 4.018, -7.751], [-5.813, -8.081, -7.68], [-7.77, -6.794, -7.624], [-1.935, -2.754, -7.679], [-7.676, -1.389, -7.624], [-5.662, -2.664, -7.675], [-9.585, -2.756, -7.579], [-3.814, -6.868, -7.543], [-5.749, -4.061, -5.77], [-5.76, 1.366, -5.783], [-1.918, -4.088, -5.754], [-5.78, -9.516, -5.8], [-9.633, -4.133, -5.719], [-3.839, 0.006, -5.795], [-7.696, -5.425, -5.741], [-0.029, -0.026, -5.822], [-3.835, -5.421, -5.729], [-7.674, 0.019, -5.748], [-3.846, -1.36, -3.846], [-7.693, -6.8, -3.846], [-7.693, 4.08, -3.846], [-3.846, -6.8, -3.846], [-7.693, -1.36, -3.846], [-5.77, -8.159, -3.846], [-5.77, -2.72, -3.846], [-9.616, -2.72, -3.846], [-1.923, -2.72, -3.846], [-5.77, 2.72, -3.846], [-5.77, -9.519, -1.923], [-5.77, -4.08, -1.923], [-9.616, -4.08, -1.923], [-1.923, -4.08, -1.923], [-5.77, 1.36, -1.923], [-3.846, -5.44, -1.923], [-3.846, 0.0, -1.923], [-7.693, 0.0, -1.923], [0.0, 0.0, -1.923], [-7.693, -5.44, -1.923], [-3.846, -6.8, 0.0], [-3.846, -1.36, 0.0], [-7.693, -1.36, 0.0], [-7.693, 4.08, 0.0], [-7.693, -6.8, 0.0], [-1.923, -2.72, 0.0], [-5.77, -8.159, 0.0], [-5.77, 2.72, 0.0], [-9.616, -2.72, 0.0], [-5.77, -2.72, 0.0], [-1.923, -4.08, 1.923], [-5.77, -9.519, 1.923], [-5.77, 1.36, 1.923], [-9.616, -4.08, 1.923], [-5.77, -4.08, 1.923], [0.0, 0.0, 1.923], [-3.846, -5.44, 1.923], [-7.693, -5.44, 1.923], [-7.693, 0.0, 1.923], [-3.846, 0.0, 1.923], [-7.693, 4.08, 3.846], [-3.846, -6.8, 3.846], [-7.693, -6.8, 3.846], [-7.693, -1.36, 3.846], [-3.846, -1.36, 3.846], [-9.616, -2.72, 3.846], [-1.923, -2.72, 3.846], [-5.77, -2.72, 3.846], [-5.77, 2.72, 3.846], [-5.77, -8.159, 3.846], [-9.586, -4.082, 5.774], [-1.894, -4.093, 5.766], [-5.79, -4.122, 5.737], [-5.763, 1.39, 5.801], [-5.796, -9.518, 5.765], [-7.659, -0.023, 5.814], [0.004, 0.041, 5.749], [-3.865, -0.001, 5.74], [-7.696, -5.479, 5.798], [-3.844, -5.443, 5.767], [-3.876, -1.428, 7.605], [-3.88, -6.881, 7.635], [-1.865, -2.667, 7.65], [-7.612, 4.12, 7.649], [-5.853, -8.159, 7.688], [-9.603, -2.717, 7.702], [-5.726, 2.745, 7.751], [-5.771, -2.833, 7.683], [-7.657, -1.364, 7.793], [-7.695, -6.684, 7.835], [-1.833, -4.215, 9.408], [-4.061, 0.03, 9.422], [-1.988, 1.216, 9.518], [-11.499, -5.392, 9.576], [-3.69, -5.597, 9.561], [-5.766, 1.579, 9.802], [-9.58, -3.841, 9.785], [-5.655, -4.073, 9.742], [-7.532, -0.076, 9.811], [-7.732, -5.503, 10.018], [-4.756, -1.927, 10.692], [-2.58, -2.667, 11.023], [-10.228, -1.702, 11.023], [-6.143, -8.211, 11.27], [-8.173, 3.942, 11.285], [-5.093, 3.305, 12.221], [-7.078, -2.196, 12.304], [-5.185, -5.776, 12.304], [-3.146, -0.148, 12.357], [-8.573, 1.128, 12.38], [-11.056, -4.11, 12.426], [-4.03, -3.105, 13.164], [-8.015, -4.905, 13.293], [-5.904, 0.498, 13.319], [-9.975, -1.406, 13.4], [-6.018, -8.507, 13.589], [-7.841, 4.155, 13.607], [-3.125, -4.916, 14.596], [-4.974, -1.327, 14.635], [-8.91, -3.169, 14.667], [-7.092, -6.658, 14.673], [-6.877, 2.256, 14.714], [-1.27, 0.492, 14.793], [-4.104, 1.421, 15.926], [-2.158, -2.235, 15.892], [-7.89, -0.442, 15.833], [-6.036, -4.006, 15.815], [-4.105, -7.637, 15.917], [-9.853, -5.849, 15.892], [-1.178, 0.507, 17.158], [-7.02, 2.292, 17.107], [-5.026, -1.326, 17.051], [-3.09, -4.938, 17.025], [-8.873, -3.104, 17.076], [-6.946, -6.718, 17.078], [-6.051, -8.567, 18.311], [-7.918, 4.12, 18.338], [-5.982, 0.493, 18.295], [-4.078, -3.143, 18.266], [-9.878, -1.315, 18.29], [-7.96, -4.941, 18.297], [-5.04, 3.208, 19.511], [-3.12, -0.408, 19.538], [-8.896, 1.407, 19.522], [-6.969, -2.212, 19.505], [-5.04, -5.848, 19.478], [-10.82, -4.025, 19.504], [-5.982, -8.563, 20.716], [-7.94, 4.126, 20.729], [-6.015, 0.503, 20.702], [-4.116, -3.14, 20.669], [-9.829, -1.301, 20.696], [-7.924, -4.941, 20.692], [-6.97, -6.758, 21.909], [-1.206, 0.488, 21.971], [-6.954, 2.324, 21.952], [-5.041, -1.312, 21.914], [-3.138, -4.94, 21.89], [-8.886, -3.126, 21.906], [-9.859, -5.848, 23.103], [-4.085, 1.406, 23.089], [-2.174, -2.251, 23.074], [-7.916, -0.371, 23.085], [-6.024, -4.041, 23.118], [-4.078, -7.676, 23.104]]}}, {"contact_face": "(10-10)", "contact_strains_percent": [3.2, -2.2], "area_angstrom2": 104.6, "formula": "Ga41Si124Y26", "electron_barrier_eV": 0.4, "hole_barrier_eV": 0.72, "interface_energy_J_per_m2": 0.83, "k_mesh": [4, 2, 1], "largest_force_eV_per_angstrom": 0.057, "relaxation_settled": true, "thickest_mixed_layer_angstrom": 1.9, "contact_atoms": 67, "contact_atoms_over_3.6_angstrom_from_the_semiconductors": 42, "structure_from_the_learned_potential": {"lattice_angstrom": [[-7.693, 5.44, 0.0], [-3.846, -10.879, 0.0], [1.614, -5.691, 37.434]], "species": ["Ga", "Ga", "Ga", "Ga", "Ga", "Ga", "Ga", "Ga", "Ga", "Ga", "Ga", "Ga", "Y", "Y", "Y", "Y", "Y", "Y", "Si", "Si", "Si", "Si", "Y", "Si", "Si", "Si", "Si", "Si", "Si", "Si", "Si", "Si", "Si", "Si", "Si", "Si", "Si", "Si", "Si", "Si", "Si", "Si", "Si", "Si", "Si", "Si", "Si", "Si", "Si", "Si", "Si", "Si", "Si", "Si", "Si", "Si", "Si", "Si", "Si", "Si", "Si", "Si", "Si", "Si", "Si", "Si", "Si", "Si", "Si", "Si", "Si", "Si", "Si", "Si", "Si", "Si", "Si", "Si", "Si", "Si", "Si", "Si", "Si", "Si", "Si", "Si", "Si", "Si", "Si", "Si", "Si", "Si", "Si", "Si", "Si", "Si", "Si", "Si", "Si", "Si", "Si", "Si", "Si", "Si", "Si", "Si", "Si", "Si", "Si", "Si", "Si", "Si", "Si", "Si", "Si", "Si", "Si", "Si", "Si", "Si", "Si", "Si", "Si", "Si", "Si", "Si", "Si", "Si", "Si", "Si", "Si", "Si", "Si", "Y", "Si", "Si", "Si", "Si", "Si", "Si", "Si", "Si", "Si", "Ga", "Ga", "Ga", "Ga", "Ga", "Si", "Y", "Y", "Y", "Y", "Y", "Y", "Ga", "Ga", "Ga", "Ga", "Ga", "Ga", "Ga", "Ga", "Ga", "Ga", "Ga", "Ga", "Y", "Y", "Y", "Y", "Y", "Y", "Ga", "Ga", "Ga", "Ga", "Ga", "Ga", "Ga", "Ga", "Ga", "Ga", "Ga", "Ga", "Y", "Y", "Y", "Y", "Y", "Y"], "cartesian_positions_angstrom": [[-5.203, -9.009, -14.677], [-8.977, -1.966, -14.664], [-7.089, 3.576, -14.663], [-5.157, -0.092, -14.648], [-7.075, -5.565, -14.555], [-3.379, -3.679, -14.572], [-1.344, -2.859, -13.5], [-3.155, 0.725, -13.485], [-3.21, -8.216, -13.424], [-7.034, -1.136, -13.443], [-9.071, -6.485, -13.249], [-5.167, -4.601, -13.12], [-6.382, 1.589, -12.428], [-0.403, 0.007, -12.415], [-2.136, -5.54, -12.306], [-5.994, -7.323, -12.242], [-8.138, -3.847, -12.195], [-4.084, -1.788, -12.086], [-3.775, 1.376, -11.248], [-7.078, -1.422, -11.089], [-1.144, -2.44, -11.132], [-3.312, -7.969, -11.042], [-9.196, -6.802, -10.298], [-5.752, -3.205, -10.056], [-6.544, -5.459, -10.027], [-4.103, -5.924, -9.934], [-2.1, -4.076, -9.723], [-9.806, -4.013, -9.678], [-0.15, -0.038, -9.535], [-7.774, 0.108, -9.485], [-2.067, 1.316, -9.582], [-3.935, -0.234, -9.479], [-5.744, 1.292, -9.415], [-7.54, -6.612, -7.817], [-5.807, -2.646, -7.733], [-3.839, -6.845, -7.744], [-1.96, -2.841, -7.688], [-9.61, -2.741, -7.694], [-5.781, -8.159, -7.702], [-7.731, -1.332, -7.628], [-7.727, 4.009, -7.673], [-5.675, 2.823, -7.639], [-3.823, -1.442, -7.529], [-5.775, -4.061, -5.821], [-5.738, 1.38, -5.765], [-1.94, -4.124, -5.74], [-5.756, -9.514, -5.772], [-9.621, -4.094, -5.776], [-3.82, 0.024, -5.724], [-7.682, -5.419, -5.786], [-0.008, -0.014, -5.772], [-3.873, -5.461, -5.811], [-7.687, 0.026, -5.737], [-3.846, -1.36, -3.846], [-7.693, -6.8, -3.846], [-7.693, 4.08, -3.846], [-3.846, -6.8, -3.846], [-7.693, -1.36, -3.846], [-5.77, -8.159, -3.846], [-5.77, -2.72, -3.846], [-9.616, -2.72, -3.846], [-1.923, -2.72, -3.846], [-5.77, 2.72, -3.846], [-5.77, -9.519, -1.923], [-5.77, -4.08, -1.923], [-9.616, -4.08, -1.923], [-1.923, -4.08, -1.923], [-5.77, 1.36, -1.923], [-3.846, -5.44, -1.923], [-3.846, 0.0, -1.923], [-7.693, 0.0, -1.923], [0.0, 0.0, -1.923], [-7.693, -5.44, -1.923], [-3.846, -6.8, 0.0], [-3.846, -1.36, 0.0], [-7.693, -1.36, 0.0], [-7.693, 4.08, 0.0], [-7.693, -6.8, 0.0], [-1.923, -2.72, 0.0], [-5.77, -8.159, 0.0], [-5.77, 2.72, 0.0], [-9.616, -2.72, 0.0], [-5.77, -2.72, 0.0], [-1.923, -4.08, 1.923], [-5.77, -9.519, 1.923], [-5.77, 1.36, 1.923], [-9.616, -4.08, 1.923], [-5.77, -4.08, 1.923], [0.0, 0.0, 1.923], [-3.846, -5.44, 1.923], [-7.693, -5.44, 1.923], [-7.693, 0.0, 1.923], [-3.846, 0.0, 1.923], [-7.693, 4.08, 3.846], [-3.846, -6.8, 3.846], [-7.693, -6.8, 3.846], [-7.693, -1.36, 3.846], [-3.846, -1.36, 3.846], [-9.616, -2.72, 3.846], [-1.923, -2.72, 3.846], [-5.77, -2.72, 3.846], [-5.77, 2.72, 3.846], [-5.77, -8.159, 3.846], [-9.606, -4.114, 5.744], [-1.936, -4.061, 5.782], [-5.787, -4.095, 5.715], [-5.763, 1.362, 5.79], [-5.775, -9.525, 5.782], [-7.704, 0.029, 5.761], [-0.005, -0.02, 5.785], [-3.841, -0.006, 5.796], [-7.691, -5.481, 5.817], [-3.859, -5.427, 5.75], [-3.859, -6.891, 7.592], [-5.768, -2.65, 7.532], [-9.593, -2.714, 7.615], [-1.941, -2.734, 7.738], [-7.683, 4.058, 7.72], [-5.807, -8.201, 7.744], [-7.695, -1.327, 7.676], [-7.719, -6.824, 7.8], [-5.769, 2.688, 7.755], [-3.843, -1.348, 7.75], [-5.839, -4.095, 9.289], [-3.946, -5.574, 9.476], [-1.999, -4.164, 9.638], [-9.599, -3.959, 9.575], [-11.462, -5.414, 9.607], [-7.734, -5.338, 9.657], [-1.926, 1.27, 9.656], [-7.667, 0.006, 9.644], [-5.751, 1.374, 9.732], [-3.862, -0.066, 9.761], [-4.562, -3.908, 11.638], [-3.944, -6.955, 11.541], [-9.549, -2.557, 11.494], [-7.65, 4.088, 11.503], [-1.804, -2.828, 11.612], [-7.682, -1.093, 11.705], [-5.625, -8.663, 11.798], [-5.942, 2.402, 11.882], [-7.442, -5.437, 12.008], [-3.579, -1.055, 11.948], [-7.548, -7.66, 12.861], [-7.773, 1.144, 12.96], [-1.435, -0.021, 12.987], [-5.736, -1.759, 13.071], [-9.334, -4.266, 13.122], [-3.615, -5.704, 13.504], [-4.478, 0.638, 14.439], [-2.633, -3.166, 14.535], [-6.446, 4.146, 14.388], [-4.385, -8.458, 14.514], [-8.49, -1.311, 14.52], [-6.377, -4.861, 14.57], [-7.382, -7.626, 15.451], [-7.424, 1.425, 15.464], [-1.592, -0.345, 15.474], [-9.28, -4.005, 15.565], [-5.508, -2.092, 15.507], [-3.537, -5.889, 15.83], [-3.544, -10.341, 16.79], [-1.576, -4.882, 16.851], [-5.489, 2.378, 16.731], [-5.569, -6.714, 16.846], [-7.385, -3.036, 16.82], [-3.576, -1.186, 16.73], [-0.69, -2.159, 17.92], [-2.562, -7.658, 18.031], [-6.45, -0.326, 17.989], [-2.594, 1.451, 17.95], [-8.352, -5.793, 17.966], [-4.533, -3.952, 17.98], [-3.55, -10.372, 19.211], [-1.648, -4.854, 19.243], [-5.483, 2.373, 19.163], [-5.473, -6.755, 19.239], [-7.401, -3.068, 19.229], [-3.546, -1.249, 19.166], [-1.651, -0.343, 20.421], [-3.553, -5.821, 20.383], [-7.393, 1.484, 20.364], [-7.433, -7.597, 20.376], [-9.326, -3.988, 20.417], [-5.469, -2.155, 20.364], [-2.645, -3.052, 21.611], [-4.506, -8.562, 21.603], [-8.341, -1.243, 21.59], [-4.518, 0.543, 21.613], [-6.428, 4.23, 21.631], [-6.43, -4.898, 21.613]]}, "structure_relaxed_in_r2scan": {"lattice_angstrom": [[-7.693, 5.44, 0.0], [-3.846, -10.879, 0.0], [1.623, -5.654, 37.425]], "species": ["Ga", "Ga", "Ga", "Ga", "Ga", "Ga", "Ga", "Ga", "Ga", "Ga", "Ga", "Ga", "Y", "Y", "Y", "Y", "Y", "Y", "Si", "Si", "Si", "Si", "Y", "Si", "Si", "Si", "Si", "Si", "Si", "Si", "Si", "Si", "Si", "Si", "Si", "Si", "Si", "Si", "Si", "Si", "Si", "Si", "Si", "Si", "Si", "Si", "Si", "Si", "Si", "Si", "Si", "Si", "Si", "Si", "Si", "Si", "Si", "Si", "Si", "Si", "Si", "Si", "Si", "Si", "Si", "Si", "Si", "Si", "Si", "Si", "Si", "Si", "Si", "Si", "Si", "Si", "Si", "Si", "Si", "Si", "Si", "Si", "Si", "Si", "Si", "Si", "Si", "Si", "Si", "Si", "Si", "Si", "Si", "Si", "Si", "Si", "Si", "Si", "Si", "Si", "Si", "Si", "Si", "Si", "Si", "Si", "Si", "Si", "Si", "Si", "Si", "Si", "Si", "Si", "Si", "Si", "Si", "Si", "Si", "Si", "Si", "Si", "Si", "Si", "Si", "Si", "Si", "Si", "Si", "Si", "Si", "Si", "Si", "Y", "Si", "Si", "Si", "Si", "Si", "Si", "Si", "Si", "Si", "Ga", "Ga", "Ga", "Ga", "Ga", "Si", "Y", "Y", "Y", "Y", "Y", "Y", "Ga", "Ga", "Ga", "Ga", "Ga", "Ga", "Ga", "Ga", "Ga", "Ga", "Ga", "Ga", "Y", "Y", "Y", "Y", "Y", "Y", "Ga", "Ga", "Ga", "Ga", "Ga", "Ga", "Ga", "Ga", "Ga", "Ga", "Ga", "Ga", "Y", "Y", "Y", "Y", "Y", "Y"], "cartesian_positions_angstrom": [[-5.198, -9.064, -14.673], [-8.999, -2.007, -14.664], [-7.074, 3.503, -14.648], [-5.166, -0.153, -14.661], [-7.084, -5.628, -14.535], [-3.344, -3.755, -14.59], [-1.346, -2.899, -13.518], [-3.165, 0.66, -13.533], [-3.226, -8.244, -13.41], [-7.093, -1.102, -13.445], [-9.089, -6.487, -13.226], [-5.176, -4.628, -13.135], [-6.328, 1.558, -12.42], [-0.434, -0.056, -12.413], [-2.155, -5.552, -12.288], [-6.021, -7.391, -12.209], [-8.102, -3.854, -12.195], [-4.117, -1.834, -12.096], [-3.701, 1.223, -11.293], [-7.079, -1.426, -11.094], [-1.161, -2.534, -11.161], [-3.335, -8.001, -11.032], [-9.269, -6.766, -10.272], [-5.739, -3.215, -10.047], [-6.552, -5.469, -9.999], [-4.099, -5.932, -9.961], [-2.122, -4.094, -9.691], [-9.778, -3.976, -9.648], [-0.142, 0.014, -9.54], [-7.784, 0.084, -9.467], [-2.05, 1.366, -9.594], [-3.969, -0.201, -9.452], [-5.783, 1.304, -9.447], [-7.527, -6.597, -7.813], [-5.809, -2.662, -7.731], [-3.831, -6.821, -7.752], [-1.95, -2.838, -7.686], [-9.602, -2.716, -7.678], [-5.772, -8.145, -7.69], [-7.717, -1.328, -7.605], [-7.729, 4.032, -7.689], [-5.676, 2.823, -7.645], [-3.821, -1.452, -7.529], [-5.776, -4.056, -5.81], [-5.742, 1.386, -5.764], [-1.945, -4.116, -5.735], [-5.758, -9.512, -5.772], [-9.622, -4.086, -5.776], [-3.822, 0.025, -5.731], [-7.682, -5.416, -5.782], [-0.008, -0.015, -5.777], [-3.876, -5.456, -5.808], [-7.691, 0.037, -5.731], [-3.846, -1.36, -3.846], [-7.693, -6.8, -3.846], [-7.693, 4.08, -3.846], [-3.846, -6.8, -3.846], [-7.693, -1.36, -3.846], [-5.77, -8.159, -3.846], [-5.77, -2.72, -3.846], [-9.616, -2.72, -3.846], [-1.923, -2.72, -3.846], [-5.77, 2.72, -3.846], [-5.77, -9.519, -1.923], [-5.77, -4.08, -1.923], [-9.616, -4.08, -1.923], [-1.923, -4.08, -1.923], [-5.77, 1.36, -1.923], [-3.846, -5.44, -1.923], [-3.846, 0.0, -1.923], [-7.693, 0.0, -1.923], [0.0, 0.0, -1.923], [-7.693, -5.44, -1.923], [-3.846, -6.8, 0.0], [-3.846, -1.36, 0.0], [-7.693, -1.36, 0.0], [-7.693, 4.08, 0.0], [-7.693, -6.8, 0.0], [-1.923, -2.72, 0.0], [-5.77, -8.159, 0.0], [-5.77, 2.72, 0.0], [-9.616, -2.72, 0.0], [-5.77, -2.72, 0.0], [-1.923, -4.08, 1.923], [-5.77, -9.519, 1.923], [-5.77, 1.36, 1.923], [-9.616, -4.08, 1.923], [-5.77, -4.08, 1.923], [0.0, 0.0, 1.923], [-3.846, -5.44, 1.923], [-7.693, -5.44, 1.923], [-7.693, 0.0, 1.923], [-3.846, 0.0, 1.923], [-7.693, 4.08, 3.846], [-3.846, -6.8, 3.846], [-7.693, -6.8, 3.846], [-7.693, -1.36, 3.846], [-3.846, -1.36, 3.846], [-9.616, -2.72, 3.846], [-1.923, -2.72, 3.846], [-5.77, -2.72, 3.846], [-5.77, 2.72, 3.846], [-5.77, -8.159, 3.846], [-9.608, -4.111, 5.749], [-1.932, -4.063, 5.787], [-5.789, -4.089, 5.72], [-5.766, 1.352, 5.785], [-5.778, -9.53, 5.782], [-7.7, 0.021, 5.764], [-0.005, -0.021, 5.787], [-3.842, -0.011, 5.794], [-7.694, -5.475, 5.812], [-3.859, -5.425, 5.755], [-3.87, -6.887, 7.6], [-5.762, -2.668, 7.552], [-9.599, -2.707, 7.622], [-1.937, -2.737, 7.748], [-7.674, 4.055, 7.724], [-5.81, -8.207, 7.74], [-7.69, -1.33, 7.684], [-7.728, -6.837, 7.776], [-5.767, 2.673, 7.74], [-3.842, -1.353, 7.749], [-5.883, -4.101, 9.319], [-3.97, -5.566, 9.48], [-1.998, -4.16, 9.652], [-9.588, -3.955, 9.576], [-11.456, -5.407, 9.607], [-7.753, -5.384, 9.634], [-1.921, 1.269, 9.652], [-7.665, 0.012, 9.647], [-5.741, 1.38, 9.73], [-3.858, -0.074, 9.76], [-4.52, -3.838, 11.614], [-3.936, -6.941, 11.55], [-9.549, -2.548, 11.497], [-7.607, 4.107, 11.51], [-1.747, -2.806, 11.622], [-7.685, -1.05, 11.723], [-5.629, -8.666, 11.793], [-5.896, 2.428, 11.873], [-7.429, -5.412, 11.972], [-3.58, -1.03, 11.96], [-7.545, -7.635, 12.884], [-7.731, 1.169, 12.971], [-1.429, -0.015, 12.979], [-5.731, -1.734, 13.092], [-9.357, -4.279, 13.114], [-3.576, -5.648, 13.48], [-4.439, 0.64, 14.427], [-2.611, -3.124, 14.514], [-6.45, 4.142, 14.4], [-4.38, -8.43, 14.478], [-8.495, -1.314, 14.515], [-6.37, -4.863, 14.536], [-7.414, -7.592, 15.464], [-7.449, 1.447, 15.473], [-1.611, -0.274, 15.472], [-9.295, -3.988, 15.56], [-5.478, -2.13, 15.528], [-3.552, -5.868, 15.798], [-3.521, -10.372, 16.781], [-1.598, -4.875, 16.834], [-5.486, 2.347, 16.724], [-5.553, -6.732, 16.827], [-7.389, -3.026, 16.802], [-3.55, -1.207, 16.732], [-0.696, -2.158, 17.92], [-2.561, -7.649, 18.009], [-6.462, -0.331, 18.001], [-2.597, 1.46, 17.956], [-8.367, -5.797, 17.944], [-4.53, -3.954, 17.963], [-3.569, -10.343, 19.2], [-1.633, -4.869, 19.225], [-5.485, 2.392, 19.15], [-5.496, -6.705, 19.22], [-7.387, -3.091, 19.209], [-3.544, -1.223, 19.168], [-1.631, -0.363, 20.422], [-3.556, -5.817, 20.364], [-7.381, 1.485, 20.361], [-7.42, -7.619, 20.37], [-9.317, -4.006, 20.391], [-5.466, -2.145, 20.367], [-2.625, -3.054, 21.601], [-4.53, -8.554, 21.631], [-8.335, -1.263, 21.542], [-4.535, 0.548, 21.604], [-6.437, 4.221, 21.615], [-6.44, -4.897, 21.596]]}}, {"contact_face": "(0001)", "contact_strains_percent": [6.4, 4.2], "area_angstrom2": 83.7, "formula": "Ga30Si103Y20", "electron_barrier_eV": 0.49, "hole_barrier_eV": 0.63, "interface_energy_J_per_m2": 0.74, "k_mesh": [4, 4, 1], "largest_force_eV_per_angstrom": 0.073, "relaxation_settled": true, "thickest_mixed_layer_angstrom": 0.0, "contact_atoms": 50, "contact_atoms_over_3.6_angstrom_from_the_semiconductors": 33, "structure_from_the_learned_potential": {"lattice_angstrom": [[-7.693, 0.0, 0.0], [-3.846, -10.879, 0.0], [-0.017, -4.764, 37.959]], "species": ["Ga", "Ga", "Ga", "Ga", "Ga", "Ga", "Ga", "Ga", "Ga", "Ga", "Y", "Y", "Y", "Y", "Y", "Si", "Si", "Si", "Si", "Si", "Si", "Si", "Si", "Si", "Si", "Si", "Si", "Si", "Si", "Si", "Si", "Si", "Si", "Si", "Si", "Si", "Si", "Si", "Si", "Si", "Si", "Si", "Si", "Si", "Si", "Si", "Si", "Si", "Si", "Si", "Si", "Si", "Si", "Si", "Si", "Si", "Si", "Si", "Si", "Si", "Si", "Si", "Si", "Si", "Si", "Si", "Si", "Si", "Si", "Si", "Si", "Si", "Si", "Si", "Si", "Si", "Si", "Si", "Si", "Si", "Si", "Si", "Si", "Si", "Si", "Si", "Si", "Si", "Si", "Si", "Si", "Si", "Si", "Si", "Si", "Si", "Si", "Si", "Si", "Si", "Si", "Si", "Si", "Si", "Si", "Si", "Si", "Si", "Si", "Si", "Si", "Si", "Si", "Si", "Si", "Si", "Si", "Si", "Y", "Y", "Y", "Y", "Y", "Ga", "Ga", "Ga", "Ga", "Ga", "Ga", "Ga", "Ga", "Ga", "Ga", "Y", "Y", "Y", "Y", "Y", "Ga", "Ga", "Ga", "Ga", "Ga", "Ga", "Ga", "Ga", "Ga", "Ga", "Y", "Y", "Y", "Y", "Y"], "cartesian_positions_angstrom": [[-3.36, -9.286, -16.558], [-7.148, -2.788, -16.538], [-3.314, -5.044, -16.24], [-7.138, -7.058, -16.131], [-4.619, -2.959, -15.953], [-3.381, -0.527, -15.929], [-8.374, -4.864, -15.883], [-0.66, -0.63, -15.93], [-8.568, -9.171, -15.819], [-4.636, -7.288, -15.704], [-2.165, -2.575, -14.185], [-9.816, -6.824, -14.124], [-6.009, -1.423, -13.968], [-5.559, -5.233, -13.75], [-4.669, -9.703, -13.532], [-9.325, -9.585, -13.398], [-7.334, -10.862, -13.306], [-8.301, -4.63, -12.99], [-3.863, -6.654, -11.676], [-5.877, -7.938, -11.66], [-7.69, -1.333, -11.615], [-5.775, -2.924, -11.614], [-3.768, -1.593, -11.558], [-7.819, -6.551, -11.566], [-9.624, -8.124, -11.516], [-1.698, -2.921, -11.379], [-5.797, -9.4, -9.744], [-3.873, -10.812, -9.712], [-3.779, -0.03, -9.713], [-9.574, -9.551, -9.645], [-3.828, -5.477, -9.618], [-5.751, -4.103, -9.594], [-7.696, -5.428, -9.508], [-1.923, -4.13, -9.439], [-7.7, -1.301, -7.745], [-3.844, -1.318, -7.718], [-5.756, -8.192, -7.707], [-9.598, -8.189, -7.701], [-5.774, -2.676, -7.718], [-3.836, -6.832, -7.699], [-7.67, -6.844, -7.654], [-1.926, -2.666, -7.632], [-9.614, -9.525, -5.764], [-5.763, -9.528, -5.77], [-5.765, -4.06, -5.789], [-1.92, -4.079, -5.755], [-7.685, -5.435, -5.765], [-3.847, -5.442, -5.782], [-3.846, 0.006, -5.769], [0.004, -0.0, -5.774], [-7.693, -6.8, -3.846], [-3.846, -6.8, -3.846], [-3.846, -1.36, -3.846], [-7.693, -1.36, -3.846], [-5.77, -2.72, -3.846], [-1.923, -2.72, -3.846], [-5.77, -8.159, -3.846], [-9.616, -8.159, -3.846], [-5.77, -4.08, -1.923], [-1.923, -4.08, -1.923], [-5.77, -9.519, -1.923], [-9.616, -9.519, -1.923], [-3.846, 0.0, -1.923], [0.0, 0.0, -1.923], [-3.846, -5.44, -1.923], [-7.693, -5.44, -1.923], [-3.846, -1.36, 0.0], [-7.693, -1.36, 0.0], [-3.846, -6.8, 0.0], [-7.693, -6.8, 0.0], [-5.77, -8.159, 0.0], [-9.616, -8.159, 0.0], [-1.923, -2.72, 0.0], [-5.77, -2.72, 0.0], [-5.77, -9.519, 1.923], [-9.616, -9.519, 1.923], [-1.923, -4.08, 1.923], [-5.77, -4.08, 1.923], [-3.846, -5.44, 1.923], [-7.693, -5.44, 1.923], [0.0, 0.0, 1.923], [-3.846, 0.0, 1.923], [-3.846, -6.8, 3.846], [-7.693, -6.8, 3.846], [-7.693, -1.36, 3.846], [-3.846, -1.36, 3.846], [-1.923, -2.72, 3.846], [-5.77, -2.72, 3.846], [-9.616, -8.159, 3.846], [-5.77, -8.159, 3.846], [-1.952, -4.059, 5.757], [-5.791, -4.069, 5.797], [-9.601, -9.528, 5.791], [-5.748, -9.566, 5.72], [0.024, -0.03, 5.791], [-3.841, -0.025, 5.779], [-7.73, -5.403, 5.734], [-3.856, -5.437, 5.804], [-5.759, -8.093, 7.523], [-7.673, -6.787, 7.616], [-3.868, -1.406, 7.7], [-1.921, -2.77, 7.719], [-9.615, -8.177, 7.737], [-5.8, -2.724, 7.766], [-7.755, -1.338, 7.768], [-3.814, -6.795, 7.749], [-6.087, -9.267, 9.468], [-7.863, -10.794, 9.514], [-1.795, -4.213, 9.577], [-4.129, -10.706, 9.633], [-7.5, -5.546, 9.618], [-5.518, -4.147, 9.654], [-9.786, -9.349, 9.814], [-3.676, -5.659, 9.833], [-7.131, -7.537, 10.888], [-3.311, -1.157, 11.401], [-0.95, -1.287, 11.412], [-4.962, -2.809, 11.594], [-6.018, -0.212, 12.072], [-9.749, -7.456, 12.205], [-5.683, -5.575, 12.32], [-2.138, -3.698, 12.29], [-5.994, -9.482, 12.49], [-0.748, -1.002, 14.022], [-8.365, -5.454, 14.072], [-4.722, -3.221, 14.115], [-8.51, -9.537, 14.194], [-4.566, -7.544, 14.232], [-3.412, -0.963, 14.233], [-11.03, -9.665, 14.556], [-3.285, -5.424, 14.513], [-7.256, -3.23, 14.629], [-7.141, -7.505, 14.785], [-5.884, -1.031, 16.116], [-5.925, -9.796, 16.179], [-9.749, -7.521, 16.278], [-5.855, -5.302, 16.232], [-2.121, -3.129, 16.106], [-8.472, -9.717, 18.152], [-4.625, -7.544, 18.12], [-8.482, -5.329, 18.132], [-4.622, -3.163, 18.088], [-0.788, -1.029, 18.013], [-11.027, -9.742, 18.105], [-7.176, -7.525, 18.133], [-3.318, -5.336, 18.139], [-7.21, -3.17, 18.152], [-3.336, -1.01, 18.055], [-5.824, -1.0, 20.002], [-5.869, -9.802, 20.004], [-9.828, -7.507, 20.049], [-5.771, -5.333, 20.037], [-2.193, -3.173, 20.107]]}, "structure_relaxed_in_r2scan": {"lattice_angstrom": [[-7.693, 0.0, 0.0], [-3.846, -10.879, 0.0], [-0.025, -4.745, 37.965]], "species": ["Ga", "Ga", "Ga", "Ga", "Ga", "Ga", "Ga", "Ga", "Ga", "Ga", "Y", "Y", "Y", "Y", "Y", "Si", "Si", "Si", "Si", "Si", "Si", "Si", "Si", "Si", "Si", "Si", "Si", "Si", "Si", "Si", "Si", "Si", "Si", "Si", "Si", "Si", "Si", "Si", "Si", "Si", "Si", "Si", "Si", "Si", "Si", "Si", "Si", "Si", "Si", "Si", "Si", "Si", "Si", "Si", "Si", "Si", "Si", "Si", "Si", "Si", "Si", "Si", "Si", "Si", "Si", "Si", "Si", "Si", "Si", "Si", "Si", "Si", "Si", "Si", "Si", "Si", "Si", "Si", "Si", "Si", "Si", "Si", "Si", "Si", "Si", "Si", "Si", "Si", "Si", "Si", "Si", "Si", "Si", "Si", "Si", "Si", "Si", "Si", "Si", "Si", "Si", "Si", "Si", "Si", "Si", "Si", "Si", "Si", "Si", "Si", "Si", "Si", "Si", "Si", "Si", "Si", "Si", "Si", "Y", "Y", "Y", "Y", "Y", "Ga", "Ga", "Ga", "Ga", "Ga", "Ga", "Ga", "Ga", "Ga", "Ga", "Y", "Y", "Y", "Y", "Y", "Ga", "Ga", "Ga", "Ga", "Ga", "Ga", "Ga", "Ga", "Ga", "Ga", "Y", "Y", "Y", "Y", "Y"], "cartesian_positions_angstrom": [[-3.353, -9.291, -16.534], [-7.133, -2.808, -16.54], [-3.335, -5.066, -16.301], [-7.144, -7.062, -16.083], [-4.605, -2.982, -15.921], [-3.4, -0.534, -15.942], [-8.39, -4.869, -15.854], [-0.642, -0.649, -15.933], [-8.573, -9.17, -15.796], [-4.615, -7.265, -15.682], [-2.145, -2.501, -14.152], [-9.829, -6.837, -14.089], [-6.013, -1.377, -13.983], [-5.579, -5.147, -13.763], [-4.645, -9.741, -13.527], [-9.322, -9.588, -13.392], [-7.318, -10.845, -13.316], [-8.341, -4.633, -12.978], [-3.903, -6.639, -11.692], [-5.885, -7.972, -11.682], [-7.671, -1.326, -11.62], [-5.778, -2.916, -11.622], [-3.764, -1.612, -11.578], [-7.816, -6.552, -11.583], [-9.651, -8.115, -11.522], [-1.679, -2.913, -11.375], [-5.804, -9.395, -9.736], [-3.883, -10.821, -9.713], [-3.769, -0.041, -9.733], [-9.578, -9.562, -9.664], [-3.832, -5.493, -9.628], [-5.751, -4.106, -9.606], [-7.693, -5.439, -9.521], [-1.926, -4.14, -9.446], [-7.702, -1.304, -7.746], [-3.847, -1.32, -7.729], [-5.757, -8.201, -7.7], [-9.596, -8.197, -7.712], [-5.773, -2.686, -7.725], [-3.837, -6.836, -7.704], [-7.668, -6.846, -7.659], [-1.929, -2.669, -7.641], [-9.615, -9.525, -5.768], [-5.762, -9.533, -5.766], [-5.767, -4.062, -5.792], [-1.922, -4.078, -5.759], [-7.687, -5.437, -5.77], [-3.846, -5.447, -5.787], [-3.847, 0.002, -5.775], [0.007, -0.007, -5.777], [-7.693, -6.8, -3.846], [-3.846, -6.8, -3.846], [-3.846, -1.36, -3.846], [-7.693, -1.36, -3.846], [-5.77, -2.72, -3.846], [-1.923, -2.72, -3.846], [-5.77, -8.159, -3.846], [-9.616, -8.159, -3.846], [-5.77, -4.08, -1.923], [-1.923, -4.08, -1.923], [-5.77, -9.519, -1.923], [-9.616, -9.519, -1.923], [-3.846, 0.0, -1.923], [0.0, 0.0, -1.923], [-3.846, -5.44, -1.923], [-7.693, -5.44, -1.923], [-3.846, -1.36, 0.0], [-7.693, -1.36, 0.0], [-3.846, -6.8, 0.0], [-7.693, -6.8, 0.0], [-5.77, -8.159, 0.0], [-9.616, -8.159, 0.0], [-1.923, -2.72, 0.0], [-5.77, -2.72, 0.0], [-5.77, -9.519, 1.923], [-9.616, -9.519, 1.923], [-1.923, -4.08, 1.923], [-5.77, -4.08, 1.923], [-3.846, -5.44, 1.923], [-7.693, -5.44, 1.923], [0.0, 0.0, 1.923], [-3.846, 0.0, 1.923], [-3.846, -6.8, 3.846], [-7.693, -6.8, 3.846], [-7.693, -1.36, 3.846], [-3.846, -1.36, 3.846], [-1.923, -2.72, 3.846], [-5.77, -2.72, 3.846], [-9.616, -8.159, 3.846], [-5.77, -8.159, 3.846], [-1.953, -4.051, 5.765], [-5.794, -4.066, 5.802], [-9.597, -9.526, 5.795], [-5.746, -9.568, 5.72], [0.029, -0.032, 5.793], [-3.838, -0.028, 5.785], [-7.734, -5.403, 5.738], [-3.856, -5.436, 5.805], [-5.755, -8.085, 7.506], [-7.671, -6.776, 7.625], [-3.858, -1.405, 7.716], [-1.917, -2.777, 7.74], [-9.609, -8.172, 7.733], [-5.794, -2.722, 7.773], [-7.754, -1.333, 7.78], [-3.809, -6.79, 7.748], [-6.07, -9.27, 9.446], [-7.843, -10.787, 9.527], [-1.815, -4.219, 9.601], [-4.09, -10.685, 9.635], [-7.505, -5.521, 9.622], [-5.486, -4.159, 9.65], [-9.749, -9.335, 9.82], [-3.666, -5.693, 9.843], [-7.159, -7.544, 10.812], [-3.325, -1.168, 11.431], [-0.916, -1.271, 11.408], [-4.98, -2.794, 11.586], [-6.029, -0.221, 12.112], [-9.712, -7.445, 12.201], [-5.728, -5.598, 12.263], [-2.099, -3.631, 12.315], [-6.023, -9.504, 12.432], [-0.731, -0.97, 14.038], [-8.364, -5.448, 14.045], [-4.715, -3.264, 14.084], [-8.526, -9.546, 14.194], [-4.538, -7.56, 14.116], [-3.414, -0.95, 14.203], [-11.036, -9.652, 14.651], [-3.303, -5.435, 14.492], [-7.237, -3.226, 14.601], [-7.134, -7.507, 14.696], [-5.881, -1.006, 16.098], [-5.934, -9.739, 16.179], [-9.744, -7.484, 16.279], [-5.862, -5.321, 16.217], [-2.095, -3.19, 16.093], [-8.456, -9.728, 18.155], [-4.611, -7.542, 18.116], [-8.471, -5.326, 18.072], [-4.622, -3.17, 18.102], [-0.787, -1.029, 17.995], [-11.026, -9.722, 18.105], [-7.184, -7.522, 18.181], [-3.33, -5.332, 18.178], [-7.2, -3.159, 18.235], [-3.332, -1.021, 17.98], [-5.809, -0.981, 20.025], [-5.872, -9.831, 20.008], [-9.837, -7.494, 20.088], [-5.798, -5.345, 20.049], [-2.195, -3.135, 20.12]]}}], "notes_on_the_results": {"notes": ["in 1 of its 3 cells the two crystals have mixed, so the interface isn't abrupt: the barrier there is that of the mixed layer found, and not of the contact's own crystal and face, and the interface energy includes the heat of that reaction, as far as this thin cell and short search let it go", "the search could add or remove atoms at the chemical potentials given, as if from a reservoir, and the interface energy includes what that gained; had the two crystals been their only source, with pure elements left over, the same cells would give 1.34 J/m², or less if those elements reacted in turn"]}, "run_times": ["structure search with the learned potential PET-MAD, 3 runs (153 to 199 atoms): 561 to 968 s each on 16 vCPUs (AMD EPYC, Intel Xeon).", "r²SCAN relaxation in our DFT code, 3 runs (153 to 199 atoms): 81 to 219 s each on 16 vCPUs (AMD EPYC, Intel Xeon).", "r²SCAN single point in our DFT code (199 atoms): 730 s on 16 vCPUs (AMD EPYC).", "r²SCAN single point in our DFT code, 2 runs (153 to 191 atoms): 132 to 157 s each on 16 vCPUs (AMD EPYC, Intel Xeon)."]}